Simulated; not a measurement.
{"formula": "Pd5AgAs", "space_group": "P4/mmm", "property": "orbital make-up of the electronic states", "method": {"name": "r²SCAN, with Löwdin's projections of the states", "program": "our DFT code", "known_error": "In our tests on 61 crystals, our DFT code and VASP agreed within 0.05 eV on a centre and 1 point on a share nine times in ten, but another choice of orbitals often changes a share by 10 to 60% of itself, and typically moves a centre by 0.1 eV, or by 0.3 for an early metal's d and 0.7 for a metal's p."}, "notes": ["Our DFT code projects the states on free atoms' orbitals, made orthogonal by Löwdin's method, and our own script averages over energy, so counts and shares are approximate.", "A shell's centre is the mean energy of the middle 80% of its filled states, over all its element's atoms, and its marks are the means around their 10% and 90% points. Its count includes its share of the bonds, so a formally empty shell has one too.", "Energies are from the Fermi level, and states are counted down to −12 eV, or −17 for As 4s and As 4p. A shell may have gaps between its marks, so its centre is a mean and needn't be a level. Weight in a distant band can pull a mark far out, and the centre too.", "Densities of states are of both spins, and are converged to about 5%, except beside narrow peaks and in dips. Those at the Fermi level are averaged over about 0.1 eV, so beside a steep edge they take in its tail.", "The rest of the states lies in shells that aren't named, such as most elements' outer s, or in no orbital, as between the atoms. Most metals' empty p shells aren't projected on, so their neighbours' counts and shares take in part of that weight."], "values": {"filled_shells": {"Pd 4d": {"electrons_per_atom": 9.3, "centre_eV": -2.65, "lower_mark_eV": -4.8, "upper_mark_eV": -0.8}, "Ag 4d": {"electrons_per_atom": 9.8, "centre_eV": -4.36, "lower_mark_eV": -5.3, "upper_mark_eV": -2.3}, "As 4s": {"electrons_per_atom": 1.6, "centre_eV": -12.18, "lower_mark_eV": -13.1, "upper_mark_eV": -3.4}, "As 4p": {"electrons_per_atom": 3.3, "centre_eV": -5.3, "lower_mark_eV": -6.5, "upper_mark_eV": -1.8}}, "states_at_the_fermi_level_per_eV_per_atom": 0.36, "mean_states_per_eV_per_atom_in_ranges_from_the_fermi_level": {"−1.5 to 0 eV": 1.12, "−0.3 to 0 eV": 0.42, "0 to 0.3 eV": 0.35, "0 to 1.5 eV": 0.34}, "shares_at_the_fermi_level_percent": {"Pd 4d": 57, "As 4p": 12, "As 4s": 5, "Ag 4d": 3, "the rest": 24}, "states_at_the_fermi_level_per_eV_per_atom_of_its_element": {"Pd 4d": 0.29, "Ag 4d": 0.073, "As 4s": 0.12, "As 4p": 0.29}}, "structure": {"cell": {"a": 4.003, "c": 6.986}, "sites": [["Pd", "1a", 0, 0, 0], ["Pd", "4i", 0, 0.5, 0.2903], ["Ag", "1c", 0.5, 0.5, 0], ["As", "1d", 0.5, 0.5, 0.5]], "relaxed_in": "r²SCAN", "starting_structure": "a calculated one from the Alexandria database"}, "ground_state": {"method": "r²SCAN", "program": "our DFT code", "energy_above_hull_meV_per_atom": 24, "magnetic_order": "none"}, "notes_on_the_results": {"notes": ["Within 1.5 eV of the Fermi level the density of states, per eV and atom and averaged over about 0.1 eV, is highest (1.70) at the lower end of that range. Within 1.5 eV of the Fermi level it is lowest (0.28) at +1.25 eV.", "The remaining notes are on the crystal's structure and ground state.", "The crystal lies 24 meV per atom above another structure of this formula, one built by analogy in space group P4/mmm too but with its atoms arranged differently."]}, "run_times": {"this_property": ["Our DFT code, r²SCAN single point with density of states (7 atoms, 405 k-points, 2,560-point k-mesh for the density of states): 34 s on 4 vCPUs (AMD EPYC)."]}}